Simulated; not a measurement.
{"formula": "LaZr4N6", "space_group": "Cmcm", "property": "optical response and colour of a metal", "method": {"name": "r²SCAN", "program": "dft", "known_error": "In our tests on 21 metals, its reflectance near 633 nm missed the measured one by 4 percentage points in the median, but by 19 to 28 in copper, TiN and AuAl₂, and in an earlier test by 38 in VN."}, "notes": ["The spectrum is that of independent particles, without local fields or spin–orbit coupling. The free electrons' damping isn't calculated, but taken as 0.1 eV. The transitions between bands are smeared by 0.1 eV, and their lifetimes, which would smooth peaks and dips, are left out.", "A reflectance is a flat surface's at normal incidence, and the colour is that of its mirror reflection in daylight. They and ε are means over polarisations. The film is free-standing and has that mean ε, and the sunlight is AM1.5G. The sphere is far smaller than the wavelength, and a value for a range is a mean over photon energy. The dip is the lowest clear local minimum from 390 to 750 nm, and its place is only rough.", "r²SCAN misplaces the f levels of La, so the transitions from or to them are unreliable.", "The lowest plasmon is taken as the first energy at which ε₁ rises through zero with an ε₂ under 2, or under 5 if that zero is sharp. The strongest peak of energy loss can lie far higher."], "structure": {"cell": {"a": 3.254, "b": 10.797, "c": 16.612}, "sites": [["La", "4c", 0, 0.1519, 0.25], ["Zr", "8f", 0, 0.1046, 0.6351], ["Zr", "8f", 0, 0.3693, 0.5469], ["N", "4a", 0, 0, 0], ["N", "4c", 0, 0.8222, 0.25], ["N", "8f", 0, 0.2704, 0.082], ["N", "8f", 0, 0.4672, 0.6539]], "relaxed_in": "r²SCAN", "starting_structure": "a calculated one from the Alexandria database"}, "values": {"unscreened_plasma_energy_of_free_electrons_eV": 2.79, "least_unscreened_plasma_energy_over_polarisations_eV": 1.35, "polarisation_of_plasmon_and_onset": "along a", "lowest_plasmon_eV": 1.4, "interband_onset_eV": 0.62, "width_of_clear_window_above_plasmon_eV": 0.05, "reflectance_percent": {"450 nm": 30, "550 nm": 22, "633 nm": 17, "650 nm": 16}, "permittivity_at_633_nm": {"ε1": 5.8, "ε2": 0.93}, "dip_in_reflectance": {"wavelength_nm": 740, "reflectance_percent": 11}, "interband_ε2": {"0.5 eV": 9.1, "0.75 eV": 17, "1 eV": 8.6, "1.25 eV": 5.5, "1.5 eV": 1.4, "2 eV": 0.8, "3 eV": 4.3, "5 eV": 8.6}, "colour_CIELAB": {"L*": 54, "a*": -1, "b*": -12, "C*": 13}, "sunlight_absorbed_by_an_opaque_piece_percent": 66, "daylight_through_a_10_nm_film_percent": 81, "width_of_hyperbolic_range_eV": 0.31, "absorption_of_a_small_sphere_in_water_um2_per_um3": {"400 to 700 nm": 2.8, "700 to 1350 nm": 14}, "mean_interband_ε2_from_800_to_2500_nm": 8.9}, "ground_state": {"method": "r²SCAN", "program": "dft", "energy_above_hull_meV_per_atom": 0, "magnetic_order": "none"}, "notes_on_the_results": {"notes": ["The free electrons' plasma energy is 2.79 eV (4.2 along a, 1.9 along b and 1.3 along c). The plasmon is given for light polarised along a, where the crystal conducts best. With the transitions between bands, the lowest plasmon lies at 1.40 eV, where that polarisation's ε₁ rises through zero and ε₂, with the free electrons' part, is 1.6. By axis, the lowest plasmons are: 1.40 eV along a, 1.62 eV (a zero at 0.28 eV is too damped) along b and none under 8 eV (a zero at 0.32 eV is too damped) along c.", "Up to 8 eV, the mean ε₂ of the transitions between bands has local peaks of 17 at 0.8 eV and 9.6 at 3.4 eV. For light polarised along a, the ε₂ of the transitions between bands first reaches 1 at 0.62 eV. It stays under 1 from the plasmon up to 1.45 eV, which is a clear window of 0.05 eV, less than the transitions are smeared by.", "At 633 nm, by axis, ε is 4.5 + 1.5i along a, 4.6 + 0.52i along b and 8.3 + 0.80i along c. Depending on the polarisation, it reflects 14% along a, 13% along b and 24% along c, a contrast of 10 points by the unrounded values.", "Between 0.5 and 5 eV, a small sphere of it in water absorbs with its most prominent peak at 1.52 eV, where its cross-section for each volume is 55 μm² per μm³ and ε is −3.3 + 1.0i for the polarisation that absorbs most. The sphere's plasmon needs ε₁ near −3.5 and a small ε₂.", "From 0.38 eV to 0.69 eV the crystal is hyperbolic: ε₁ is negative for one polarisation and positive for another, and in both larger in size than ε₂. The loss matters least at 0.49 eV, where ε is −62 + 15i along a, 19 + 26i along b and 11 + 3.9i along c. Its lower end is set by the positive ε₁, and just beyond it ε is 3.8 + 4.3i along c. Its upper end is set by the positive ε₁, and just beyond it ε is 12 + 13i along c. The next widest such range is from 1.39 to 1.60 eV."]}, "run_times": {"this_property": ["r²SCAN single point with independent-particle optics (22 atoms, 216 k-points, 108-point k-mesh for the optics, 248 bands, k·p interpolation between the k-points): 67 s on 16 vCPUs (AMD EPYC)."]}}